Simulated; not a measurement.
{"formula": "SrAu6Si2", "space_group": "P4/mmm", "property": "band gap", "method": {"name": "HSE06, without phonons or spin–orbit coupling", "program": "dft", "known_error": "In our tests HSE06 closed several narrow gaps, of up to 0.3 eV, and an optical one of 0.75 eV. A zero can also be false where the real crystal has a lower symmetry."}, "structure": {"cell": {"a": 4.502, "c": 8.397}, "sites": [["Sr", "1a", 0, 0, 0], ["Au", "1b", 0, 0, 0.5], ["Au", "1d", 0.5, 0.5, 0.5], ["Au", "4i", 0, 0.5, 0.2792], ["Si", "2h", 0.5, 0.5, 0.1467]], "relaxed_in": "r²SCAN", "starting_structure": "a guess, made by putting other elements into a known structure and scaling its cell"}, "values": {"band_gap_eV": 0.0, "band_gap_with_spin_orbit_eV": null}, "ground_state": {"method": "r²SCAN", "program": "dft", "energy_above_hull_meV_per_atom": 19, "band_gap_eV": 0.0, "band_gap_with_spin_orbit_eV": 0.0, "magnetic_order": "none"}, "notes_on_the_results": {"notes": ["HSE06 with spin–orbit coupling wasn't run, since so plain a metal would have no gap with it either."]}, "run_times": {"this_property": ["HSE06 single point with band energies (9 atoms, 108 k-points, bands at 9 k-points): 25 s on 16 vCPUs (AMD EPYC)."]}}